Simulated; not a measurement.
{"formula": "NbGe", "space_group": "P2_13", "property": "Raman spectrum", "method": {"name": "harmonic modes at Γ, from force constants by perturbation theory in r²SCAN", "program": "The DFT code, with our own scripts for the modes and their symmetries", "known_error": "In our tests on 8 metals, half of 23 measured Raman lines were met within 2.1%, but three were 13 to 15% off."}, "notes": ["Only a few kinds of bond are examined in naming a mode's motion, so it may also stretch others.", "The lines' areas aren't calculated.", "The k-points can move a metal's low modes far: in our tests a denser mesh raised one by half in one metal, and made a large imaginary one real in another."], "caution": "Some of these results are doubtful; see the notes after them.", "values": {"lines_allowed_by_symmetry": 9, "strongest_line_cm-1": null, "strongest_line_percent_of_area": null, "strongest_line_efficiency_1e-9_per_cm_per_sr": null, "total_efficiency_1e-9_per_cm_per_sr": null, "lines": [{"frequency_cm-1": 109, "symmetry": "E", "kinetic_energy_and_motion": "Ge 66%, Nb 34%"}, {"frequency_cm-1": 120, "symmetry": "T", "kinetic_energy_and_motion": "Nb 51%, Ge 49%"}, {"frequency_cm-1": 141, "symmetry": "T", "kinetic_energy_and_motion": "Ge 65%, Nb 35%"}, {"frequency_cm-1": 194, "symmetry": "T", "kinetic_energy_and_motion": "Nb 53%, Ge 47%; stretches Nb–Ge"}, {"frequency_cm-1": 210, "symmetry": "E", "kinetic_energy_and_motion": "Nb 66%, Ge 34%; stretches Nb–Ge"}, {"frequency_cm-1": 217, "symmetry": "A", "kinetic_energy_and_motion": "Nb 100%"}, {"frequency_cm-1": 221, "symmetry": "T", "kinetic_energy_and_motion": "Nb 68%, Ge 32%; stretches Nb–Ge"}, {"frequency_cm-1": 228, "symmetry": "A", "kinetic_energy_and_motion": "Ge 100%; stretches Nb–Ge"}, {"frequency_cm-1": 289, "symmetry": "T", "kinetic_energy_and_motion": "Ge 63%, Nb 37%; stretches Nb–Ge"}], "optical_modes_by_where_symmetry_allows_them": {"Raman": "2A + 2E", "Raman and infrared": "5T"}}, "structure": {"cell": {"a": 5.136}, "sites": [["Nb", "4a", 0.111, 0.111, 0.111], ["Ge", "4a", 0.4033, 0.4033, 0.4033]], "relaxed_in": "r²SCAN", "starting_structure": "a calculated one from the Alexandria database"}, "ground_state": {"method": "r²SCAN", "program": "dft", "energy_above_hull_meV_per_atom": 69, "magnetic_order": "none"}, "notes_on_the_results": {"notes": ["In r²SCAN the crystal has no gap, so any laser would be in resonance.", "A separate calculation of its harmonic spectrum, by frozen waves, found no imaginary mode at its own wavevectors."]}, "run_times": {"this_property": ["r²SCAN DFPT Γ-point phonons with their ground state (8 atoms, 686 k-points): 7.3 min on 16 vCPUs (Intel Xeon)."]}}